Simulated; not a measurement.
{"formula": "SrRuZn3", "space_group": "C2/m", "property": "plasma frequency and Fermi velocity", "method": {"name": "r²SCAN", "program": "The DFT code and BoltzTraP2 26.3.1", "known_error": "In our tests on 28 metals, its plasma frequencies missed the measured ones by 13% in the median and were mostly too high, most of all in the magnets Fe and FeSn, at 1.7 and 2.6 times the measured."}, "notes": ["BoltzTraP2 interpolated the bands from 6582 irreducible k-points. The sums over the Fermi surface are at 300 K, without spin–orbit coupling. The plasma frequency is Drude's, unscreened. All electrons are taken to have one mean free path λ, which isn't calculated. Correlations that make electrons heavier are left out."], "structure": {"cell": {"a": 12.256, "b": 6.229, "c": 5.115, "beta": 93.2}, "sites": [["Sr", "4i", 0.1475, 0, 0.4981], ["Ru", "4i", 0.3935, 0, 0.1942], ["Zn", "4e", 0.25, 0.25, 0], ["Zn", "4g", 0, 0.1985, 0], ["Zn", "4i", 0.4008, 0, 0.6829]], "relaxed_in": "r²SCAN", "starting_structure": "a calculated one from the Alexandria database"}, "values": {"plasma_frequency_eV": 1.73, "rms_fermi_velocity_1e5_m_per_s": 3.15, "resistivity_times_mean_free_path_1e-16_ohm_m2": 55.3, "lowest_plasma_frequency_eV": 1.35, "highest_plasma_frequency_eV": 1.97, "resistivity_times_mean_free_path_along_best_axis_1e-16_ohm_m2": 44.6, "resistivity_times_mean_free_path_along_worst_axis_1e-16_ohm_m2": 86.9}, "ground_state": {"method": "r²SCAN", "program": "dft", "energy_above_hull_meV_per_atom": 43, "magnetic_order": "none"}, "notes_on_the_results": {"notes": ["The plasma frequency is 1.97 eV along b, 1.80 at 27° from [10−1] and 1.35 at 18° from [101], with a root mean square of 1.73. On their own k-mesh, these sums have 0.22 states per eV and atom at the Fermi level.", "The resistivity times λ is 44.6 × 10⁻¹⁶ Ω m² along b, 49.2 at 26° from [10−1] and 86.9 at 19° from [101], with a harmonic mean of 55.3."]}, "run_times": {"this_property": ["r²SCAN single point with band energies, 12 runs (10 atoms, 240 k-points): from 9 s (bands at 311 k-points) to 54 s (bands at 2,194 k-points) on 16 vCPUs (AMD EPYC), summing to 5.5 min.", "BoltzTraP2, band interpolation and Boltzmann transport, 4 runs (10 atoms, 4 bands): from 2 s (114 irreducible k-points) to 23 s (2,394 irreducible k-points) on 4 vCPUs (Intel Xeon), summing to 30 s.", "BoltzTraP2, band interpolation and Boltzmann transport (10 atoms, 4 bands, 6,582 irreducible k-points): 2.2 min on 32 vCPUs (AMD EPYC).", "Together these used 2.7 vCPU-hours."]}}